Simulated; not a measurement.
{"formula": "YVO3", "space_group": "C2/c", "property": "magnetic ground state among collinear orders", "method": {"name": "r²SCAN+U (U = 1 eV on V)", "program": "dft", "known_error": "On oxides and halides with a U in our tests, it told rightly whether a magnet has a net moment or is an antiferromagnet in 158 of 184, missed measured ordered moments by 0.3 μB on average, and gave an order to 10 of 11 that really have none. Its competing phases and elements may have used one too. Put on one zero, their energies agreed within 0.13 meV per atom in nine of ten, but about one magnetic run in fifty ended in another state."}, "notes": ["The moments are spins alone, and a site's is that within a sphere whose radius is about 0.4 of its atom's shortest bond.", "A label such as V1 counts that element's sites, in the structure's order.", "In our tests on oxides, the gap in r²SCAN with a U missed measured ones by 0.5 eV on average, and was about as often too wide as too narrow."], "caution": "Some of these results are doubtful; see the notes after them.", "structure": {"cell": {"a": 9.627, "b": 5.501, "c": 9.219, "beta": 110.49}, "sites": [["Y", "8f", 0.1418, 0.1905, 0.6338], ["V", "4c", 0.25, 0.25, 0], ["V", "4e", 0, 0.2814, 0.25], ["O", "8f", 0.0667, 0.2266, 0.0702], ["O", "8f", 0.1484, 0.4596, 0.8252], ["O", "8f", 0.1706, 0.0411, 0.3653]], "relaxed_in": "r²SCAN+U (U = 1 eV on V)", "starting_structure": "a calculated one from the Alexandria database"}, "values": {"magnetic_order": "antiferromagnetic", "kind_of_order_is_decided_in_this_method": true, "net_moment_μB_per_formula_unit": 0.0, "site_moments_μB": {"V1": [1.48, -1.48], "V2": [1.48, -1.48]}, "list_of_orders": [{"order": "the ground state's order (spins opposed in none of the V1–V2 pairs at 3.73 Å, half at 3.88 Å and all at 3.96 Å)", "energy_meV_per_magnetic_atom": -0.6}, {"order": "parallel spins", "energy_meV_per_magnetic_atom": 0}, {"order": "spins opposed in half of the V1–V2 pairs at 3.73 Å, none at 3.88 Å and half at 3.96 Å", "energy_meV_per_magnetic_atom": 2.1}, {"order": "spins opposed in none of the V1–V2 pairs at 3.73 Å, all at 3.88 Å and none at 3.96 Å", "energy_meV_per_magnetic_atom": 3.8}, {"order": "spins opposed in all of the V1–V2 pairs at 3.73 Å, all at 3.88 Å and all at 3.96 Å", "energy_meV_per_magnetic_atom": 11.6}]}, "ground_state": {"method": "r²SCAN+U", "program": "dft", "energy_above_hull_meV_per_atom": 50}, "notes_on_the_results": {"notes": ["By their coarse meshes of k-points, the list's energies can be several meV off.", "The crystal lies 50 meV per atom above another structure of this formula, a measured one (COD 1531189) in space group Pnma.", "Spins are parallel out to 3.72 Å, and opposed in half of the V1–V2 pairs at 3.88 Å and in all at 3.97 Å. The pairs that O bridges at over 140° are V–O–V at 3.72 Å (145°), all parallel; V–O–V at 3.88 Å (143°), half opposed; and V–O–V at 3.97 Å (152°), all opposed.", "This is the lowest state found from 13 collinear starts. The list's distances and energies, per V, are from rougher runs with fewer k-points, on the structure relaxed from parallel spins. With the two compared states relaxed and with the full k-points, this state lies 1.6 meV per V below parallel spins. The list leaves out further states, from +4.0 up.", "In its magnetic order, a distortion strains the crystal by up to 0.2%, which is averaged out in the structure that is given.", "The electrons with a U may settle in several states, and this is the lowest that a search found in this cell."]}}